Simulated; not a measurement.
{"formula": "SbH2Cl6", "space_group": "C2/c", "property": "Mössbauer parameters", "of": {"nucleus": "121Sb"}, "method": {"name": "r²SCAN+rVV10", "program": "dft", "known_error": "In our tests its isomer shifts missed 16 measured ones by 0.5 mm/s on average, and its quadrupole couplings missed 83 measured ones of various elements, three of them Sb's, by 10% in the median."}, "notes": ["The parameters are for atoms at rest. Velocities are for the γ ray of 37.13 keV. The coupling is eQVzz, for the ground level's tabulated quadrupole moment Q of −543 mb (Stone, IAEA, INDC(NDS)-0833, 2021).", "The hyperfine field rests on the calculated magnetic order, leaves out its orbital and dipolar parts, and isn't given as a value. At Sb in Pd₂MnSb it was 15% too large (Phys. Rev. C 13, OSTI 7362589).", "The isomer shift is against InSb, from the density at the nucleus by a straight line that is fitted to the measured shifts of 16 sites. In our tests that line put InSb itself at +0.47 mm/s, and not at zero. How well it ranks similar crystals hasn't been tested.", "Spin–orbit coupling is left out, which can move the gradients at and beside Sb. In our tests it moved some heavy elements' by next to nothing, and Bi's in Bi₂Se₃ by over half.", "The gradients are those of the magnetic state, whose order, uneven filling of the orbitals or slight distortion can give a site a gradient or an asymmetry that the structure's symmetry forbids.", "The remaining notes are on the crystal's structure and ground state.", "r²SCAN+rVV10 can choose the wrong magnetic order, or give one to a crystal that really has none."], "caution": "The crystal's structure or ground state is in some doubt; see the notes after the results.", "structure": {"cell": {"a": 12.44, "b": 11.225, "c": 6.206, "beta": 100.53}, "sites": [["Sb", "4e", 0, 0.1128, 0.25], ["H", "8f", 0.1222, 0.4763, 0.7993], ["Cl", "8f", 0.1201, 0.0799, 0.6211], ["Cl", "8f", 0.1212, 0.2499, 0.1368], ["Cl", "8f", 0.1296, 0.4139, 0.6267]], "relaxed_in": "r²SCAN+rVV10", "starting_structure": "a calculated one from the Alexandria database"}, "values": {"sites": {"Sb": {"isomer_shift_mm_per_s": -3.35, "quadrupole_coupling_mm_per_s": -3.15, "Vzz_1e21_V_per_m2": 7.18, "asymmetry": 0.44, "Vzz_axis": "towards a neighbouring Cl", "contact_hyperfine_field_T": null}}}, "ground_state": {"method": "r²SCAN+rVV10", "program": "dft", "energy_above_hull_meV_per_atom": 63, "magnetic_order": "antiferromagnetic"}, "notes_on_the_results": {"notes": ["At Sb the calculation gives a contact hyperfine field of size 555.0 T.", "By Löwdin's projections, Sb's valence shell holds 1.64 s and 2.08 p electrons, of which the p orbital along the axis of Vzz holds 0.68 electrons, and the two across it 0.70 each on average. These counts move charge from anions to cations, so they compare only between sites with like neighbours, and to about 0.03 electron. In our tests an imbalance of under 0.2 electron followed the gradient poorly. In a few test crystals an s electron was worth about −19 mm/s of shift, and a p electron +1.", "The remaining notes are on the crystal's structure and ground state.", "In r²SCAN+rVV10, a gap as narrow as this crystal's is often half the real one, or less.", "By the formula's charges, its Sb has a partly filled s shell, so in the real crystal those ions may split into two valences, and have no moments. In our tests the lowest forms of BaBiO₃, SrBiO₃ and BiO₂ had two Bi sites and no moments."]}, "run_times": {"this_property": ["r²SCAN+rVV10 single point with electric field gradients (36 atoms, 48 k-points, spin-polarised): 41 s on 16 vCPUs (Intel Xeon).", "r²SCAN+rVV10 single point (36 atoms, 48 k-points, spin-polarised): 79 s on 16 vCPUs (Intel Xeon).", "Together these used 32 vCPU-minutes."]}}